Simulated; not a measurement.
{"formula": "MgScO(BO3)", "space_group": "Pmc2_1", "property": "refractive index and optical absorption", "method": {"name": "r²SCAN by independent particles, moved to HSE06's gap, without excitons, local fields, phonons or spin–orbit coupling", "program": "dft", "known_error": "In our tests on 54 crystals with direct gaps over 1.2 eV, it missed the refractive index measured below the gap by 3% on average, while Abbe numbers were about a quarter too high, and absorption near the edge was often only half the measured."}, "notes": ["Coordinates of k are in the reciprocal axes of the conventional cell.", "The remaining notes are on the crystal's structure and ground state.", "The gap in r²SCAN is typically 20 to 30% too narrow, by our tests."], "caution": "Some of these results are doubtful; see the notes after them.", "structure": {"cell": {"a": 3.217, "b": 9.445, "c": 9.432}, "sites": [["Mg", "2a", 0, 0.0596, 0], ["Mg", "2a", 0, 0.3163, 0.4782], ["Sc", "2b", 0.5, 0.1667, 0.7064], ["Sc", "2b", 0.5, 0.4451, 0.1983], ["B", "2a", 0, 0.3707, 0.9267], ["B", "2b", 0.5, 0.1249, 0.2724], ["O", "2a", 0, 0.1333, 0.5866], ["O", "2a", 0, 0.2412, 0.8639], ["O", "2a", 0, 0.381, 0.0728], ["O", "2a", 0, 0.497, 0.8495], ["O", "2b", 0.5, 0.0035, 0.3566], ["O", "2b", 0.5, 0.1082, 0.129], ["O", "2b", 0.5, 0.2583, 0.3348], ["O", "2b", 0.5, 0.3678, 0.611]], "relaxed_in": "r²SCAN", "starting_structure": "a calculated one from the Materials Project"}, "values": {"refractive_index_at_long_wavelengths": 1.77, "electronic_permittivity": 3.12, "refractive_index_at_589_nm": 1.79, "refractive_index_at_589_nm_by_polarisation": {"along a": 1.76, "along b": 1.82, "along c": 1.78}, "birefringence_at_long_wavelengths": 0.053, "birefringence_at_589_nm": 0.057, "abbe_number": 53, "onset_of_direct_absorption_at_1_per_μm_eV": 6.36, "onset_above_band_gap_eV": 1.06, "onset_of_direct_absorption_at_10_per_μm_eV": 6.59, "direct_absorption_at_589_nm_per_μm": 0, "efficiency_of_an_ideal_solar_cell_0.5_μm_thick_by_direct_absorption_percent": 0.0}, "ground_state": {"method": "r²SCAN", "program": "dft", "energy_above_hull_meV_per_atom": 18, "magnetic_order": "none"}, "notes_on_the_results": {"notes": ["Every transition is moved up by 1.35 eV, which makes the least direct gap 5.37 eV, as in HSE06. The band gap in HSE06 is 5.29 eV, and without phonons nothing is absorbed between the two.", "The transition across r²SCAN's least direct gap, at a point near k = (0, 0.17, 0), is forbidden or nearly so: its Kane energy 2|p|²/m is under 0.01 eV. The first transition at that point whose mean Kane energy is 1 eV or more lies 2.18 eV higher.", "Direct absorption that is under 1 per μm, but can still matter in a thick piece, begins at the least direct gap of 5.37 eV.", "Some polarisation reaches 1 per μm at 5.41 eV, but from 5.86 to 6.12 eV none does, and only at 6.51 eV do they all. By axis, it is first reached at 6.51 eV along a, 5.41 eV along b and 6.12 eV along c. In between, the strongest absorption falls back to 0.91 per μm, at 5.95 eV.", "Up to 12 eV, the mean ε₂, smoothed by 0.1 eV, has peaks of 0.61 at 6.7 eV, 3.4 at 9.3 eV and 4.4 at 10.4 eV.", "A weaker band lies below the main absorption, and the onset at 1 per μm may be either's.", "The onsets share the error of HSE06's gap. In our tests on crystals other than halides to which it gave 4 to 6 eV, HSE06 missed 14 measured band gaps by 0.4 eV on average, nearly always too narrow, and 28 edges of absorption by as much, either way.", "The remaining notes are on the crystal's structure and ground state.", "The crystal lies 18 meV per atom above another structure of this formula, one from OQMD in space group Pnma."]}, "run_times": {"this_property": ["HSE06 single point with band energies (28 atoms, 24 k-points, bands at 7 k-points): 24 s on 16 vCPUs (AMD EPYC).", "r²SCAN single point with independent-particle optics (28 atoms, 81 k-points, 186 bands, k·p interpolation between the k-points): 1.7 min on 4 vCPUs (AMD EPYC).", "r²SCAN single point with independent-particle optics (28 atoms, 81 k-points, 1 k-point for the optics, 64 empty bands): 46 s on 4 vCPUs (AMD EPYC).", "Together these used 16 vCPU-minutes."]}}